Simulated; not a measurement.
{"formula": "CaCuF5", "space_group": "P2_1/c", "property": "altermagnetism and spin splitting", "method": {"name": "r²SCAN", "program": "dft", "known_error": "Its classing of a given order agreed with a second analysis for all 137 antiferromagnets in our tests, so it is as sure as the calculated order and structure."}, "notes": ["The remaining notes are on the crystal's structure and ground state.", "r²SCAN can choose the wrong magnetic order, or give one to a crystal that really has none."], "caution": "The crystal's structure or ground state is in some doubt; see the notes after the results.", "structure": {"cell": {"a": 5.369, "b": 10.007, "c": 7.449, "beta": 109.69}, "sites": [["Ca", "4e", 0.0316, 0.0203, 0.2563], ["Cu", "4e", 0.3875, 0.2457, 0.5979], ["F", "4e", 0.0968, 0.1252, 0.551], ["F", "4e", 0.1467, 0.1119, 0.0063], ["F", "4e", 0.329, 0.6423, 0.3632], ["F", "4e", 0.3616, 0.205, 0.3407], ["F", "4e", 0.3964, 0.6006, 0.8113]], "relaxed_in": "r²SCAN", "starting_structure": "a calculated one from the Materials Project"}, "values": {"is_altermagnet": false, "largest_spin_moment_within_a_sphere_μB": 1.19, "best_other_order_less_best_altermagnet_meV_per_magnetic_atom": -0.5}, "ground_state": {"method": "r²SCAN", "program": "dft", "energy_above_hull_meV_per_atom": 9, "magnetic_order": "antiferromagnetic"}, "notes_on_the_results": {"notes": ["In the calculated order, spins are opposed in all of the Cu–Cu pairs at 3.73 Å and in 1/3 at 5.37 Å. The real crystal's pattern can be another.", "It isn't an altermagnet, since an inversion takes one spin's atoms to the other's, which makes the two spins' bands the same at every k-point. Of the orders that were searched, the best altermagnet lies 0.5 meV per Cu higher. That compares the best order of each sort on the structure and k-points of the search's rougher runs, and so leaves out what each gains by relaxing.", "The remaining notes are on the crystal's structure and ground state.", "Without a U, the gap in r²SCAN of a compound with moments on an open d shell can be several times too narrow."]}}